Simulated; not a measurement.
{"formula": "SrCo3Si7", "space_group": "R-3c", "property": "electric field gradients and quadrupole couplings", "method": {"name": "r²SCAN", "program": "dft", "known_error": "In our tests on 74 crystals, 83 quadrupole couplings of various elements lay typically 10% from the measured ones, and within 25% four times in five, though small ones can be far off."}, "notes": ["The gradients are for atoms at rest. Vzz is the tensor's principal value of largest size. A coupling is the size of eQVzz/h, for the isotope's tabulated quadrupole moment Q (Stone, IAEA, INDC(NDS)-0833, 2021). A site's number counts its element's sites in the structure's order.", "The remaining notes are on the crystal's structure and ground state.", "r²SCAN puts the magnetic metals Cr, Fe and Co too low in energy beside many of their compounds, so one that has been made can seem unstable, most of all where that element is among its competing phases."], "caution": "Some of these results are doubtful; see the notes after them.", "structure": {"cell": {"a": 7.378, "c": 19.224}, "sites": [["Sr", "6b", 0, 0, 0], ["Co", "18e", 0.3173, 0, 0.25], ["Si", "6a", 0, 0, 0.25], ["Si", "36f", 0.0112, 0.2065, 0.1377]], "relaxed_in": "r²SCAN", "starting_structure": "a guess, made by putting other elements into a known structure and scaling its cell"}, "values": {"sites": {"Sr": {"Vzz_1e21_V_per_m2": 5.0, "asymmetry": 0.0, "isotope": "87Sr", "quadrupole_coupling_size_MHz": 36.9, "highest_NQR_line_MHz": 6.14}, "Co": {"Vzz_1e21_V_per_m2": -5.6, "asymmetry": 0.39, "Vzz_axis": "at 47° to its shortest bond (to Si)", "isotope": "59Co", "quadrupole_coupling_size_MHz": 56.9, "highest_NQR_line_MHz": 12.0}, "Si1": {"Vzz_1e21_V_per_m2": 3.39, "asymmetry": 0.0}, "Si2": {"Vzz_1e21_V_per_m2": 4.71, "asymmetry": 0.72}}}, "ground_state": {"method": "r²SCAN", "program": "dft", "energy_above_hull_meV_per_atom": 175, "magnetic_order": "none"}, "notes_on_the_results": {"notes": ["By Löwdin's projections, Co's d orbitals hold 8.04 electrons, and dxy + dx²−y² − (dxz + dyz)/2 − dz² is −0.24, with z along the axis of Vzz. These counts move charge from anions to cations, so they compare only between sites with like neighbours, and to about 0.03 electron. A positive imbalance makes Vzz more positive, but uneven p orbitals, which aren't counted, often outweigh it.", "At Sr, Si1 and Si2, a coarser mesh of k-points may change the gradient by up to a quarter, or by 0.04 × 10²¹ V/m² where it is small."]}, "run_times": {"this_property": ["r²SCAN single point with electric field gradients, 2 runs (22 atoms): 10 s (7×7×7 k-mesh) and 20 s (9×9×9 k-mesh) on 16 vCPUs (AMD EPYC).", "r²SCAN single point (22 atoms, 7×7×7 k-mesh): 15 s on 16 vCPUs (AMD EPYC).", "Together these used 12 vCPU-minutes."]}}